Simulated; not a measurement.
{"formula": "Zn3In2S6", "space_group": "P3m1", "property": "surface energy and band edges", "of": {"face": "(1 1 -2 1)", "terminations": ["ZnS, with S at 0.29 Å, In at 0.43 Å and S at 0.58 Å beneath it as cut", "ZnS, with S at 0.31 Å, In at 0.42 Å and S at 0.69 Å beneath it as cut"]}, "method": {"name": "r²SCAN+rVV10 on a slab, with HSE06 for the band edges that are marked so", "program": "dft", "known_error": "We haven't tested such a face's values against measurement."}, "notes": ["Layers, chains or molecules can stay where the learned potential left them, with forces under the limit, so the outer atoms' moves are unsure.", "The cut breaks 5.7 Zn–S (2.31 to 2.43 Å) and 4.9 In–S (2.45 to 2.67 Å) bonds per nm², for the two new faces together.", "The slab's two sides differ, so its energy and stress are their means, and any pair of numbers is in the order of the terminations.", "The slab is bare and stoichiometric. A learned potential (PET-OMat) chose its cut and starting positions, from which r²SCAN+rVV10 relaxed it, with its middle held. A reconstruction may have been missed."], "caution": "Some of these results are doubtful; see the notes after them.", "values": {"mean_surface_energy_J_per_m2": 0.64, "ionisation_energy_eV": null, "electron_affinity_eV": null, "mean_tensile_surface_stress_averaged_over_directions_N_per_m": 0.3, "outer_atoms_move_out_from_slab_middle_A": [{"S": 0.15, "Zn": -0.5}, {"S": 0.26, "Zn": -0.7}]}, "structure": {"cell": {"a": 3.859, "c": 18.157}, "sites": [["Zn", "1a", 0, 0, 0], ["Zn", "1a", 0, 0, 0.4221], ["Zn", "1b", "1/3", "2/3", 0.5892], ["In", "1b", "1/3", "2/3", 0.1845], ["In", "1c", "2/3", "1/3", 0.7957], ["S", "1a", 0, 0, 0.2401], ["S", "1a", 0, 0, 0.556], ["S", "1a", 0, 0, 0.8764], ["S", "1b", "1/3", "2/3", 0.0461], ["S", "1b", "1/3", "2/3", 0.3847], ["S", "1b", "1/3", "2/3", 0.7232]], "relaxed_in": "r²SCAN+rVV10", "starting_structure": "a calculated one from the Materials Project", "slab": {"atoms": 99, "thickness_A": 17.3, "surface_cell": {"a": 6.68, "b": 18.56, "gamma": 79.6}}}, "ground_state": {"method": "r²SCAN+rVV10", "program": "dft", "energy_above_hull_meV_per_atom": 78, "magnetic_order": "none"}, "notes_on_the_results": {"notes": ["Once relaxed, the slab seems to have an electric field inside, which tilts its levels from one face to the other. So its levels are unreliable, and aren't given as values.", "Relaxing forms new In–S bonds of 2.44 Å in place of severed ones.", "It moves In atoms by up to 1.5 Å, so the values are of a face that has rearranged, and may no longer end as it was cut.", "Another cut of this face, which the learned potential puts about as low or lower, wasn't calculated to the end or failed a check.", "The remaining notes are on the crystal's structure and ground state.", "In r²SCAN+rVV10, a gap as narrow as this crystal's is often half the real one, or less."]}, "run_times": {"this_property": ["The learned potential PET-OMat, first guess at the structure, which DFT may not use (11 atoms): 9 s on 4 vCPUs (AMD EPYC).", "The learned potential PET-OMat, screening and relaxations of candidate slabs, 6 runs (at most 128 atoms): from 60 s (1 face) to 4.2 min (14 faces) on 16 vCPUs, summing to 13 min.", "r²SCAN+rVV10 single point, 36 runs: from 9 s (22 atoms, 64 k-points, cell with vacuum) to 14 min (132 atoms, 21 k-points, cell with vacuum) on 16 vCPUs (AMD EPYC), summing to 91 min.", "r²SCAN+rVV10 single point, 4 runs (11 atoms): from 9 s (128 k-points) to 41 s (176 k-points) on 4 vCPUs (AMD EPYC), summing to 1.9 min.", "r²SCAN+rVV10 relaxation in a fixed cell, 7 runs (cell with vacuum): from 59 s (66 atoms, 8 k-points, 5 steps) to 5.0 min (99 atoms, 8 k-points, 18 steps) on 16 vCPUs (AMD EPYC), summing to 20 min.", "r²SCAN+rVV10 single point with band energies, 3 runs (99 atoms, bands at 11 k-points, cell with vacuum): from 2.5 min (10 k-points) to 6.0 min (27 k-points) on 16 vCPUs (AMD EPYC), summing to 12 min.", "r²SCAN+rVV10 single point with band energies, 2 runs (11 atoms, bands at 1 k-point): 10 s (98 k-points) and 10 s (144 k-points) on 4 vCPUs (AMD EPYC).", "HSE06 single point with band energies (11 atoms, 98 k-points, bands at 1 k-point): 70 s on 16 vCPUs (Intel Xeon).", "HSE06 single point (66 atoms, 6 k-points, cell with vacuum): 9.0 min on 16 vCPUs (AMD EPYC).", "Together these used 39 vCPU-hours.", "These runs were for 10 cuts of its faces together."]}}